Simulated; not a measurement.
{"formula": "AuZn5", "space_group": "P-62m", "property": "relaxed structure and formation energy", "method": {"name": "r²SCAN", "program": "dft", "known_error": "On alloys and other crystals with few anions or none in our tests, it missed measured formation enthalpies by 0.05 eV per atom and volumes by 1.5% on average. Its competing phases and elements may have used any of our builds. Put on one zero, their energies agreed within 0.13 meV per atom in nine of ten, but about one magnetic run in fifty ended in another state."}, "notes": ["A learned potential took the relaxation's first steps, and DFT finished it. No distortion of lower symmetry was looked for, except any that an order of spins or orbitals brings, so the crystal may be unstable against one.", "The values with spin–orbit coupling rest on a further run, with no atom moved. All the others leave it out.", "The hull is built from a list of measured and predicted phases of these elements, in the same method. Most of those were relaxed by a learned potential and then loosely by DFT, which in a few left the potential's cell as it was.", "In our tests the cohesive energies of 22 transition metals missed by 0.4 eV per atom on average, and a compound carries its elements' errors in proportion.", "The states at the Fermi level are averaged over about 0.1 eV.", "A label such as Zn1 counts that element's sites, in the structure's order.", "The formation energy is relative to fcc Au and hcp Zn."], "values": {"formation_energy_eV_per_atom": -0.119, "energy_above_hull_meV_per_atom": 1, "cohesive_energy_eV_per_atom": 1.92, "band_gap_eV": 0.0, "states_at_fermi_level_per_eV_per_atom": 0.15, "unenhanced_sommerfeld_coefficient_mJ_per_K2_per_mol_of_atoms": 0.35, "density_g_per_cm3": 9.99, "volume_Å3_per_atom": 14.51, "magnetic_order": "none", "formation_energy_with_spin_orbit_eV_per_atom": -0.127, "band_gap_with_spin_orbit_eV": 0.0, "states_at_fermi_level_with_spin_orbit_per_eV_per_atom": 0.15, "dimensions_of_bonding": 3, "is_polar": false, "nearest_neighbours_Å": {"Zn–Zn": 2.7, "Au–Zn": 2.73}, "neighbours": {"Au": "12 Zn (6 at 2.73 and 6 at 2.76 Å) [anticuboctahedron]", "Zn1": "9 Zn (6 at 2.70 and 3 at 2.76 Å) and 3 Au at 2.76 Å [anticuboctahedron]", "Zn2": "10 Zn (4 at 2.70, 4 at 2.73 and 2 at 2.83 Å) and 2 Au at 2.73 Å [anticuboctahedron]"}, "lowest_mixture_of_other_formulas": [{"formula": "AuZn3", "space_group": "Pm-3n", "share_of_atoms": 0.667, "formation_energy_eV_per_atom": -0.18, "structure_is_from": "the Materials Project"}, {"formula": "Zn", "share_of_atoms": 0.333}], "energy_above_that_mixture_meV_per_atom": 1}, "structure": {"cell": {"a": 4.788, "c": 4.384}, "sites": [["Au", "1a", 0, 0, 0], ["Zn", "2c", "1/3", "2/3", 0], ["Zn", "3g", 0.3408, 0, 0.5]], "relaxed_in": "r²SCAN", "before_relaxation": {"source": "a calculated one, made by putting other elements into a structure from the Materials Project or the Crystallography Open Database and relaxing it with the learned potential PET-OMat", "space_group": "P-62m", "cell": {"a": 4.816, "c": 4.538}, "sites": [["Au", "1a", 0, 0, 0], ["Zn", "2c", "1/3", "2/3", 0], ["Zn", "3g", 0.3385, 0, 0.5]]}}, "notes_on_the_results": {"notes": ["Another structure of this formula, one built by analogy with a form of AuBe₅, in space group F-43m, lies 108 meV per atom above the crystal.", "The relaxed crystal is itself among the listed phases, one from Alexandria.", "No lower state came from starting with parallel spins."]}, "run_times": {"relaxation_and_ground_state": ["r²SCAN single point, 5 runs (6 atoms): from 6 s (8×8×8 k-mesh, light settings) to 13 s (1,200 k-points) on 4 vCPUs (AMD EPYC), summing to 47 s.", "r²SCAN relaxation, 2 runs (6 atoms): 12 s (576 k-points, 5 steps) and 18 s (1,200 k-points, 4 steps) on 4 vCPUs (AMD EPYC).", "r²SCAN single point with band energies (6 atoms, 576 k-points, bands at 210 k-points): 17 s on 4 vCPUs (AMD EPYC).", "r²SCAN single point with density of states (6 atoms, 252 k-points, 2,016-point k-mesh for the density of states): 14 s on 4 vCPUs (AMD EPYC).", "r²SCAN+SOC single point with density of states (6 atoms, 252 k-points, 2,016-point k-mesh for the density of states): 17 s on 16 vCPUs (AMD EPYC).", "Together these used 12 vCPU-minutes."]}}